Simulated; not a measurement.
{"formula": "Cu2CdSnSe3S", "space_group": "Cm", "property": "point defect", "of": {"defect": "Mg on Cu's site"}, "method": {"name": "HSE06 supercell at one k-point, with the atoms held where r²SCAN left them after a search in PBEsol, and corrected for its size", "program": "VASP 6.6.1, with our DFT code for the band gap and the permittivities, and pydefect 0.10.1 for the correction", "known_error": "Twenty donors' levels were 0.13 eV from measured ones on average, but the eight deeper than 0.1 eV were 0.3 off and the worst 1.2; those tests had no host whose gap r²SCAN closes."}, "notes": ["A shallow level's depth isn't the hybrid's own, since the model takes its mass and permittivity from the study in r²SCAN.", "The values leave out spin–orbit coupling.", "The remaining notes are on the crystal's structure and ground state.", "r²SCAN puts Cu's and Ag's filled d levels too high, so such a compound's gap is typically 0.6 to 1.1 eV too narrow, and can close."], "caution": "Some of these results are doubtful; see the notes after them.", "values": {"host_band_gap_eV": 0.74, "stable_charges": [1, 0], "transition_levels": [{"charges": "+1/0", "above_valence_band_eV": 0.74, "below_conduction_band_eV": 0.0, "kind": "shallow donor"}]}, "structure": {"cell": {"a": 8.172, "b": 8.185, "c": 6.962, "beta": 125.59}, "sites": [["Cu", "4b", 0, 0.2357, 0], ["Cd", "2a", 0.4854, 0, 0.4789], ["Sn", "2a", 0.9977, 0, 0.4849], ["Se", "2a", 0.6104, 0, 0.2018], ["Se", "4b", 0.1355, 0.2452, 0.7686], ["S", "2a", 0.0995, 0, 0.2129]], "relaxed_in": "r²SCAN", "starting_structure": "a calculated one from the Open Quantum Materials Database"}, "ground_state": {"method": "r²SCAN", "program": "our DFT code", "energy_above_hull_meV_per_atom": 13, "magnetic_order": "none"}, "notes_on_the_results": {"notes": ["Charges from +1 to −1 were calculated, in a supercell of 48 atoms whose images lie 10.7 Å apart. There, at one mean-value k-point, away from Γ, VASP relaxed ten defect structures with PBEsol, and then, with r²SCAN, the best at each charge that the defect held. A relaxation stops, often at its first step in the second functional, once it is predicted to gain under 4 meV more in the first or 8 meV in the second, and that gain is counted. One that runs out of steps may have up to 50 meV left. The size correction (after Kumagai and Oba) uses a static permittivity of 12.8 to 13.3 by axis, from our DFT code's perturbation theory with r²SCAN. That functional gives this crystal a direct gap of only 0.07 eV, so the permittivity is a rough one, from a coarse k-mesh that avoids the points of high symmetry.", "VASP then ran HSE06 on two of the defect's structures and on the perfect cell, with the atoms held. Those are the states that were stable in r²SCAN or might become so, and the hybrid hasn't tested any other charge. The valence-band top is the perfect cell's highest level, moved by r²SCAN's step from its k-point to the true top, and the gap of 0.7 eV is HSE06's by our DFT code.", "As the Fermi level rises through the gap, the defect's charge goes from +1 to 0. (+1/0) is shallow: no deeper state of its electron was found, and a hydrogen-like model with a calculated band mass of 0.087 free-electron masses binds it by under 0.01 eV. No negative state was found to be stable in the gap.", "Counting from the valence-band top, the study from r²SCAN's energies, in the same gap, has (+1/0) shallow, under 0.01 eV from the conduction-band bottom by a hydrogen-like model.", "At a charge of +1, it has 1 S at 2.44 Å and 3 Se at 2.55 Å, where Cu had 1 S at 2.28 Å and 3 Se at 2.44 Å.", "In HSE06 some of the charge is in a band at a charge of 0, so that state is left out.", "At a charge of −1 the extra electrons spread widely from each of the search's usual starting structures that settled in PBEsol, whose conduction band lies too low. So four distorted starting structures were relaxed again at a k-point where that band lies 0.22 eV higher. None gave a settled structure with those electrons localised in the gap. A DX centre isn't ruled out.", "These further numbers aren't settled. A state at a charge of 0 isn't counted, since some of the charge is in a band. If it is counted, then by HSE06's own states, at +1 and 0, (+1/0) lies 0.84 eV inside the conduction band. The energy of so spread an electron depends on the cell. At its one k-point, the perfect crystal's lowest empty level lies 1.05 eV above the conduction-band bottom, and the electron gains up to 0.12 eV by exchange with itself.", "With so narrow a gap in r²SCAN the bands are far from parabolic, so the band mass is rough, and so is a shallow level's depth. Only the nearest neighbours are listed, so longer bonds may be left out."]}, "run_times": {"this_property": ["Our DFT code, r²SCAN single point (8 atoms, 60 k-points): 20 s on 4 vCPUs (AMD EPYC).", "Our DFT code, HSE06 single point with band energies, 2 runs (8 atoms, 75 k-points): 94 s (bands at 2 k-points) and 2.4 min (bands at 5 k-points) on 16 vCPUs (AMD EPYC).", "Our DFT code, HSE06 single point (8 atoms, 75 k-points): 60 s on 16 vCPUs (AMD EPYC).", "Our DFT code, r²SCAN single point with band energies (8 atoms, 100 k-points, bands at 4 k-points): 28 s on 4 vCPUs (AMD EPYC).", "Our DFT code, r²SCAN DFPT permittivity and Born charges with their ground state (8 atoms, 45 k-points): 2.4 min on 16 vCPUs (AMD EPYC).", "Our DFT code, r²SCAN DFPT Γ-point phonons with their ground state (8 atoms, 45 k-points): 12 min on 16 vCPUs (AMD EPYC).", "pydefect, finite-size charge corrections, 10 runs: 2 to 3 s each on 4 vCPUs, summing to 21 s.", "Its runs, timed or not, include those on the perfect crystal, and the semilocal search for the defect's structures."]}}